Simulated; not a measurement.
{"formula": "BaSrAg2", "space_group": "Amm2", "property": "surface energy and work function", "of": {"face": "(0 1 1)", "terminations": ["Ba, with Ag at 1.24 Å beneath it as cut", "Sr, with Ag at 1.29 Å beneath it as cut"]}, "method": {"name": "r²SCAN on a slab", "program": "dft", "known_error": "In our r²SCAN tests, work functions were 0.2 eV too low on average and up to 0.7 (37 faces of 16 crystals), and five elements' mean surface energies within 21% of measurement; compounds' are untested."}, "notes": ["The surface stress is rough: in our test on one face of a metal, it went from 0.8 to 1.9 N/m with the mesh and the thickness.", "The slab's two sides differ, so its energy and stress are their means, and any pair of numbers is in the order of the terminations.", "The slab is bare and stoichiometric. A learned potential (PET-OMat) chose its cut and starting positions, from which r²SCAN relaxed it, with its middle held. A reconstruction may have been missed, and no other thickness was tried."], "structure": {"cell": {"a": 4.864, "b": 4.571, "c": 12.269}, "sites": [["Ba", "2a", 0, 0, 0], ["Sr", "2b", 0.5, 0, 0.2774], ["Ag", "2a", 0, 0, 0.7111], ["Ag", "2b", 0.5, 0, 0.5787]], "relaxed_in": "r²SCAN", "starting_structure": "a calculated one from the Alexandria database", "slab": {"atoms": 16, "thickness_A": 17.1, "surface_cell": {"a": 4.86, "b": 6.55, "gamma": 90.0}}}, "values": {"mean_surface_energy_J_per_m2": 0.58, "work_function_eV": [2.13, 2.44], "mean_tensile_surface_stress_averaged_over_directions_N_per_m": 0.7, "outer_atoms_move_out_from_slab_middle_A": [{"Ba": -0.06}, {"Sr": -0.18}]}, "ground_state": {"method": "r²SCAN", "program": "dft", "energy_above_hull_meV_per_atom": 8, "magnetic_order": "none"}, "notes_on_the_results": {"notes": ["The cut breaks 12.6 Ba–Sr (4.18 to 4.31 Å), 9.4 Ba–Ag (3.45 to 3.47 Å) and 9.4 Sr–Ag (3.34 to 3.44 Å) bonds per nm², for the two new faces together.", "Another cut of this face gives 0.57 J/m², as the mean of its two sides."]}, "run_times": {"this_property": ["The learned potential PET-OMat, first guess at the structure, which DFT may not use (4 atoms): 27 s on 4 vCPUs (AMD EPYC).", "The learned potential PET-OMat, screening and relaxations of candidate slabs, 3 runs (at most 112 atoms): from 24 s (1 face) to 1.9 min (12 faces) on 16 vCPUs, summing to 2.8 min.", "r²SCAN relaxation in a fixed cell, 5 runs (cell with vacuum, 4 steps): from 27 s (12 atoms, 64 k-points) to 64 s (32 atoms, 24 k-points) on 16 vCPUs, summing to 3.6 min.", "r²SCAN single point, 7 runs: from 28 s (16 atoms, 108 k-points, cell with vacuum) to 1.9 min (32 atoms, 60 k-points, cell with vacuum) on 16 vCPUs, summing to 6.1 min.", "r²SCAN single point, 3 runs (4 atoms): from 65 s (2,016 k-points) to 94 s (1,728 k-points) on 4 vCPUs (Intel Xeon), summing to 4.0 min.", "Together these used 3.6 vCPU-hours.", "These runs were for 5 cuts of its faces together."]}}